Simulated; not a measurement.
{"formula": "GaS", "space_group": "P6_3/mmc", "property": "point defect", "of": {"defect": "S vacancy"}, "method": {"name": "HSE06 supercell at one k-point, with the atoms held where r²SCAN+rVV10 left them after a search in PBEsol, and corrected for its size", "program": "VASP 6.6.1, with our DFT code for the band gap and the permittivities, and pydefect 0.10.1 for the correction", "known_error": "Seven anion vacancies' levels were 0.5 eV from measured ones on average."}, "notes": ["Charges from +2 to −2 were calculated, in a supercell of 56 atoms whose images lie 9.5 Å apart. There, at one mean-value k-point, away from Γ, VASP relaxed 15 defect structures with PBEsol, and then, with r²SCAN+rVV10, the best at each charge that the defect held. A relaxation stops, often at its first step in the second functional, once it is predicted to gain under 4 meV more in the first or 8 meV in the second, and that gain is counted. One that runs out of steps may have up to 50 meV left. The size correction (after Kumagai and Oba) uses a static permittivity of 5.3 to 9.4 by axis.", "The remaining notes are on the crystal's structure and ground state.", "The gap in r²SCAN+rVV10 is typically 20 to 30% too narrow, by our tests."], "caution": "Some of these results are doubtful; see the notes after them.", "values": {"host_band_gap_eV": 2.33, "stable_charges": [0, -1, -2], "further_charges_may_be_stable": true, "transition_levels": [{"charges": "0/-1", "above_valence_band_eV": 1.81, "below_conduction_band_eV": 0.52}, {"charges": "-1/-2", "above_valence_band_eV": 2.27, "below_conduction_band_eV": 0.06}]}, "structure": {"cell": {"a": 3.579, "c": 15.566}, "sites": [["Ga", "4f", "1/3", "2/3", 0.1717], ["S", "4f", "1/3", "2/3", 0.6029]], "relaxed_in": "r²SCAN+rVV10", "starting_structure": "a measured one from the Crystallography Open Database"}, "ground_state": {"method": "r²SCAN+rVV10", "program": "our DFT code", "energy_above_hull_meV_per_atom": 0, "magnetic_order": "none"}, "notes_on_the_results": {"notes": ["VASP then ran HSE06 on four of the defect's structures and on the perfect cell, with the atoms held. Those are the states that were stable in r²SCAN or might become so, and the hybrid hasn't tested any other charge. The valence-band top is the perfect cell's highest level, moved by r²SCAN's step from its k-point to the true top, and the gap of 2.3 eV is HSE06's by our DFT code.", "A charge of +1 isn't counted, since its last carriers may belong to the host, and stay near the defect only in so small a cell. But it may be a real state of the defect.", "As the Fermi level rises through the gap, the defect's charge seems to go from +1 to 0, then −1, then −2. (+1/0) isn't settled, and came out 0.02 eV above the valence-band top and 2.31 eV below the conduction-band bottom. (0/−1) lies 1.81 eV above the valence-band top and 0.52 eV below the conduction-band bottom. (−1/−2) lies 2.27 eV above the valence-band top and 0.06 eV below the conduction-band bottom.", "Counting from the valence-band top, the study from r²SCAN+rVV10's energies, in the same gap, has (0/−1) at 1.69 eV; (−1/−2) at 2.15 eV.", "At a charge of 0, its 3 nearest Ga (at first 2.33 Å away) move about 0.25 Å inwards. At a charge of −1, with one unpaired electron and 41% of the atoms' spin on two Ga, its 3 nearest Ga (at first 2.33 Å away) move by 0.2 to 0.5 Å inwards. At a charge of +1, with one unpaired electron and 59% of the atoms' spin on six Ga, its 3 nearest Ga (at first 2.33 Å away) move by under 0.05 Å on average. At a charge of −2, its 3 nearest Ga (at first 2.33 Å away) move by 0.2 to 0.7 Å inwards.", "That near the conduction-band bottom, and at so high a charge, (−1/−2) may not lie in the gap at all, given the error of the correction for the cell's size."]}, "run_times": {"this_property": ["Our DFT code, r²SCAN single point, 2 runs (8 atoms): 5 s (98 k-points) and 7 s (363 k-points) on 4 vCPUs (AMD EPYC).", "Our DFT code, r²SCAN single point with band energies, 3 runs (8 atoms): from 6 s (98 k-points, bands at 8 k-points) to 8 s (98 k-points, bands at 53 k-points) on 4 vCPUs (AMD EPYC), summing to 21 s.", "Our DFT code, HSE06 single point with band energies (8 atoms, 98 k-points, bands at 2 k-points): 27 s on 16 vCPUs (AMD EPYC).", "Our DFT code, r²SCAN DFPT Γ-point phonons, permittivity and Born charges with their ground state (8 atoms, 128 k-points, further k-points of its own for the field's response): 23 s on 16 vCPUs (AMD EPYC).", "pydefect, finite-size charge corrections, 19 runs: 2 to 3 s each on 4 vCPUs (AMD EPYC), summing to 53 s.", "Its runs, timed or not, include those on the perfect crystal, and the semilocal search for the defect's structures."]}}